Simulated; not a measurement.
{"formula": "CoPS3", "space_group": "C2/m", "property": "relaxed structure and ground state", "method": {"name": "PBE+U (U = 3.32 eV on Co)", "program": "dft", "in_general": "The crystal is relaxed with density functional theory in a plane-wave PAW code, using PBE+U, with spin. That is PBE, a GGA functional, with Dudarev's U of 2.4 eV on V, 2.8 eV on Cr, 3.9 eV on Mn, 3.5 eV on Fe, 3.32 eV on Co, 6.2 eV on Ni, 4.38 eV on Mo and 6.2 eV on W. DFT starts from a learned potential's guess (PET-MAD or PET-OMat) where that lies near the starting structure, and from the starting structure too where the guess goes far. A few collinear magnetic orders are tried wherever a moment survives, and the relaxation keeps the starting symmetry unless such an order, or an order of the orbitals, lowers it. All this is at 0 K, for perfectly ordered crystals, without zero-point energy, spin–orbit coupling or long-range dispersion forces. Each U acts on the metal's d orbitals, made orthogonal to its neighbours' orbitals. The values are those that Wang et al. use (2021, Sci. Rep. 11, 15496), but we refitted V's, Cr's and Fe's to measured enthalpies, since theirs act on other orbitals and are too strong on these. With a U the d electrons can settle in several states. So where a magnetic ion's electrons have a choice of orbitals, or a magnet has little or no gap, the DFT code searches for the lowest state within the cell. Where its orbitals have less symmetry than the crystal, the atoms are free to follow.", "caveats": ["The U was chosen for oxides and halides. In our tests with r²SCAN and its own U on 17 magnetic insulators of Cr to Ni with S, Se or Te, the gaps missed the measured ones by 0.6 eV on average with that U, and by 0.7 without. Those of Cr and Mn stayed too narrow, and those of FePS₃, La₂Co₂O₃Se₂ and NiS₂ became about 1 eV too wide. It also gave gaps of about 1.5 eV to NiS, which is probably a metal (Panda et al., arXiv:1311.7443), and to FeS as it relaxed from NiS's structure, though its real form has 0.04 (quoted by Ricci and Bousquet, arXiv:1511.01327)."]}, "notes": ["The U was chosen for oxides and halides. In our tests with r²SCAN and its own U on 17 magnetic insulators of Cr to Ni with S, Se or Te, the gaps missed the measured ones by 0.6 eV on average with that U, and by 0.7 without. Those of Cr and Mn stayed too narrow, and those of FePS₃, La₂Co₂O₃Se₂ and NiS₂ became about 1 eV too wide. It also gave gaps of about 1.5 eV to NiS, which is probably a metal (Panda et al., arXiv:1311.7443), and to FeS as it relaxed from NiS's structure, though its real form has 0.04 (quoted by Ricci and Bousquet, arXiv:1511.01327)."], "caution": "Some of these results are doubtful; see the notes after them.", "structure": {"cell": {"a": 5.963, "b": 10.343, "c": 7.696, "beta": 105.94}, "sites": [["Co", "4g", 0, 0.1668, 0], ["P", "4i", 0.4473, 0, 0.8523], ["S", "4i", 0.2405, 0, 0.2117], ["S", "8j", 0.2574, 0.1672, 0.7882]], "relaxed_in": "PBE+U (U = 3.32 eV on Co)", "starting_structure": "a calculated one from the Materials Project", "before_relaxation": {"space_group": "C2/m", "cell": {"a": 5.77, "b": 9.993, "c": 6.86, "beta": 106.34}, "sites": [["Co", "4g", 0, 0.1667, 0], ["P", "4i", 0.4443, 0, 0.8357], ["S", "4i", 0.2189, 0, 0.2182], ["S", "8j", 0.25, 0.1773, 0.7826]]}}, "values": {"volume_Å3_per_atom": 22.82, "density_g_per_cm3": 2.71, "band_gap_eV": 1.7, "least_direct_gap_eV": 1.72, "magnetic_order": "antiferromagnetic", "net_spin_moment_μB_per_formula_unit": 0.0, "largest_atomic_spin_moment_μB": 2.5}, "notes_on_the_results": {"notes": ["Relaxed CoPS₃: space group C2/m, 10 atoms in the primitive cell, 22.82 Å³ per atom, 2.71 g/cm³", "Neighbours: Co has 6 S at 2.53 Å [CoS₆ octahedron, angles 86 to 95°]. P has 3 S at 2.05 Å and 1 P at 2.19 Å. S1 has 1 P at 2.05 Å and 2 Co at 2.53 Å. S2 has 1 P at 2.05 Å and 2 Co at 2.53 Å. The shortest Co–Co distance is 3.44 Å.", "The strongest bonds, judged by their lengths, form layers, and the shortest contact between those is S–S at 4.65 Å.", "Formation energy: not given, since in PBE+U it is measured from an energy of Co fitted to oxides and halides, which may not hold here. In our tests in r²SCAN+U such fitted energies put FeS₂, MoS₂, VN, WC and NiAl 0.3 to 0.6 eV per atom above their measured enthalpies.", "Energy above competing phases: not given, for the same reason.", "Magnetism: antiferromagnetic, with no net moment. Spins are opposed in 1/3 of the Co–Co pairs at 3.45 Å. The moments within atomic spheres, whose radii are about 0.4 of each atom's shortest bond and so grow with it, are Co ±2.50, S2 ±0.05 μB.", "This is the lowest state found from 28 collinear starts. On one structure close to the final one, rougher runs with fewer k-points give the states these energies in meV per Co, by the share of Co–Co pairs that are opposed: this order (1/3 at 3.45 Å and all at 7.66 Å), −27; 1/3 at 3.45 Å and none at 7.66 Å, −27; all at 3.45 Å and all at 7.66 Å, −22; none at 3.45 Å and all at 7.66 Å, −0.5; parallel, 0. With each relaxed and with the full k-points, this state lies 28 meV per Co below parallel spins. The list leaves out further states, from +5.1 up.", "Occupations of the d shells' natural orbitals, out of 1 for each spin, with U = 3.32 eV on Co: Co, majority 1.00, 0.99 × 4 and minority 0.98 × 2, 0.22 × 2, 0.05.", "These electrons may settle in several states, and this is the lowest that a search found in this cell.", "Band gap (PBE+U): 1.70 eV, indirect. The least direct gap is 1.72 eV. That is in the zone of the magnetic cell, which is twice as large as the crystal's primitive cell and folds its bands."], "on_the_method": {"caveats": ["Formation energy: not given, since in PBE+U it is measured from an energy of Co fitted to oxides and halides, which may not hold here. In our tests in r²SCAN+U such fitted energies put FeS₂, MoS₂, VN, WC and NiAl 0.3 to 0.6 eV per atom above their measured enthalpies.", "Its layers, chains or molecules are all but unbound in this functional, so its volume probably depends on where the relaxation stopped."]}}, "run_times": {"this_calculation": ["The learned potential PET-OMat, first guess at the structure, which DFT may not use (10 atoms): 9 s on 4 vCPUs (AMD EPYC).", "PBE+U single point, 18 runs: from 10 s (10 atoms, 48 k-points, spin-polarised) to 29 s (10 atoms, 180 k-points, spin-polarised, light settings) on 4 vCPUs (Intel Xeon), summing to 5.4 min.", "PBE+U single point, 16 runs (20 atoms, spin-polarised, light settings): from 6 s (72 k-points) to 28 s (90 k-points) on 16 vCPUs, summing to 2.7 min.", "PBE+U search for the lowest filling of the orbitals, 3 runs (spin-polarised, light settings): from 11 s (20 atoms, 9 k-points) to 31 s (10 atoms, 18 k-points) on 4 vCPUs (Intel Xeon), summing to 69 s.", "PBE+U relaxation, 11 runs (spin-polarised): from 7 s (10 atoms, 160 k-points, 2 steps) to 46 s (20 atoms, 210 k-points, 7 steps) on 16 vCPUs (AMD EPYC), summing to 3.4 min.", "PBE+U relaxation (10 atoms, 40 k-points, spin-polarised, 12 steps): 32 s on 4 vCPUs (Intel Xeon).", "PBE+U single point, 2 runs (10 atoms, spin-polarised, light settings): 91 s (144 k-points) and 2.9 min (180 k-points) on 4 vCPUs (Intel Xeon).", "PBE+U single point, 7 runs (spin-polarised, light settings): from 9 s to 1.8 min (both of those: 20 atoms, 80 k-points) on 16 vCPUs, summing to 6.4 min.", "PBE+U relaxation, with its SCF unconverged (10 atoms, 80 k-points, spin-polarised): 37 s on 16 vCPUs (AMD EPYC).", "PBE+U relaxation (10 atoms, 80 k-points, spin-polarised, 13 steps): 7.0 min on 16 vCPUs (AMD EPYC).", "PBE+U relaxation, unconverged (20 atoms, 60 k-points, spin-polarised, 30 steps): 4.1 min on 16 vCPUs (AMD EPYC).", "PBE+U single point with band energies, 3 runs (20 atoms, 80 k-points, spin-polarised): from 9 s (bands at 20 k-points) to 15 s (bands at 68 k-points) on 16 vCPUs (AMD EPYC), summing to 38 s.", "Together these used 7.4 vCPU-hours."]}}